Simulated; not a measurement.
{"formula": "NiRh2Pt", "space_group": "P4mm", "property": "relaxed structure and formation energy", "method": {"name": "r²SCAN", "program": "dft", "known_error": "On magnetic metals in our tests, it missed measured formation enthalpies by 0.08 eV per atom and volumes by 2% on average. Its competing phases and elements may have used any of our builds. Put on one zero, their energies agreed within 0.13 meV per atom in nine of ten, but about one magnetic run in fifty ended in another state."}, "notes": ["A learned potential took the relaxation's first steps, and DFT finished it. No distortion of lower symmetry was looked for, except any that an order of spins or orbitals brings, so the crystal may be unstable against one.", "The values with spin–orbit coupling rest on a further run, with no atom moved and the spins started along c. All the others leave it out.", "The hull is built from a list of measured and predicted phases of these elements, in the same method. Most of those were relaxed by a learned potential and then loosely by DFT, which in a few left the potential's cell as it was.", "In our tests the cohesive energies of 22 transition metals missed by 0.4 eV per atom on average, and a compound carries its elements' errors in proportion.", "The states at the Fermi level are averaged over about 0.1 eV.", "A label such as Rh1 counts that element's sites, in the structure's order.", "The formation energy is relative to ferromagnetic fcc Ni, fcc Rh and fcc Pt.", "Our list of phases has no other structure of this formula, so none was compared.", "r²SCAN can give a metal moments that are too large, or that the real one lacks, and can choose the wrong order."], "values": {"formation_energy_eV_per_atom": -0.021, "energy_above_hull_meV_per_atom": 45, "cohesive_energy_eV_per_atom": 5.32, "band_gap_eV": 0.0, "states_at_fermi_level_per_eV_per_atom": 1.14, "unenhanced_sommerfeld_coefficient_mJ_per_K2_per_mol_of_atoms": 2.68, "density_g_per_cm3": 14.21, "volume_Å3_per_atom": 13.42, "magnetic_order": "antiferromagnetic", "kind_of_order_is_decided_in_this_method": true, "net_moment_μB_per_formula_unit": 0.0, "formation_energy_with_spin_orbit_eV_per_atom": -0.019, "band_gap_with_spin_orbit_eV": 0.0, "states_at_fermi_level_with_spin_orbit_per_eV_per_atom": 1.2, "dimensions_of_bonding": 3, "is_polar": true, "nearest_neighbours_Å": {"Ni–Rh": 2.57, "Ni–Pt": 2.62, "Rh–Rh": 2.67}, "neighbours": {"Ni": "4 Rh at 2.57 Å, 4 Pt at 2.62 Å and 4 Ni at 2.70 Å [cuboctahedron]", "Rh1": "8 Rh (4 at 2.67 and 4 at 2.70 Å) and 4 Pt at 2.76 Å [cuboctahedron]", "Rh2": "4 Ni at 2.57 Å and 8 Rh (4 at 2.67 and 4 at 2.70 Å) [cuboctahedron]", "Pt": "4 Ni at 2.62 Å, 4 Pt at 2.70 Å and 4 Rh at 2.76 Å [cuboctahedron]"}, "lowest_mixture_of_other_formulas": [{"formula": "NiPt", "space_group": "P4/mmm", "share_of_atoms": 0.5, "formation_energy_eV_per_atom": -0.132, "structure_is_from": "the Materials Project"}, {"formula": "Rh", "share_of_atoms": 0.5}], "energy_above_that_mixture_meV_per_atom": 45}, "structure": {"cell": {"a": 2.699, "c": 7.369}, "sites": [["Ni", "1a", 0, 0, 0], ["Rh", "1a", 0, 0, 0.4852], ["Rh", "1b", 0.5, 0.5, 0.2326], ["Pt", "1b", 0.5, 0.5, 0.7561]], "relaxed_in": "r²SCAN", "before_relaxation": {"source": "a calculated one from the Alexandria database", "space_group": "P4mm", "cell": {"a": 2.723, "c": 7.458}, "sites": [["Ni", "1a", 0, 0, 0], ["Rh", "1a", 0, 0, 0.4853], ["Rh", "1b", 0.5, 0.5, 0.2342], ["Pt", "1b", 0.5, 0.5, 0.7558]]}}, "run_times": {"relaxation_and_ground_state": ["The learned potential PET-OMat, first guess at the structure, which DFT may not use (4 atoms): 9 s on 4 vCPUs (AMD EPYC).", "r²SCAN single point, 15 runs: from 7 s (4 atoms, 800 k-points, light settings) to 44 s (8 atoms, 400 k-points, spin-polarised, light settings) on 4 vCPUs (Intel Xeon), summing to 5.9 min.", "r²SCAN single point, 2 runs (spin-polarised): 17 s (8 atoms, 1,944 k-points) and 36 s (16 atoms, 216 k-points, light settings) on 16 vCPUs.", "r²SCAN relaxation (4 atoms, 726 k-points, spin-polarised, 5 steps): 40 s on 4 vCPUs (Intel Xeon).", "r²SCAN relaxation, 2 runs (spin-polarised, 5 steps): 47 s (8 atoms, 1,944 k-points) and 57 s (4 atoms, 3,888 k-points) on 16 vCPUs (Intel Xeon).", "r²SCAN single point with band energies (8 atoms, 1,944 k-points, bands at 213 k-points, spin-polarised): 22 s on 16 vCPUs (AMD EPYC).", "r²SCAN single point with density of states (8 atoms, 162 k-points, 1,296-point k-mesh for the density of states, spin-polarised): 73 s on 4 vCPUs (Intel Xeon).", "r²SCAN+SOC single point with density of states (8 atoms, 162 k-points, 1,296-point k-mesh for the density of states): 40 s on 16 vCPUs (Intel Xeon).", "Together these used 90 vCPU-minutes."]}}